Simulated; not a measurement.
{"formula": "AuSb2F12", "space_group": "P-1", "property": "surface energy and band edges", "of": {"face": "(1 0 1)", "termination": "2 F, with F at 0.72 Å beneath it as cut"}, "method": {"name": "r²SCAN+rVV10 on a slab, with HSE06 for the band edges that are marked so", "program": "dft", "known_error": "Magnets with a gap are untested, and on ten faces of other crystals ionisation energies were on average 0.8 eV too low in r²SCAN and 0.4 eV off in HSE06, and up to 1.7 and 1.1 too low."}, "notes": ["The slab was started in the crystal's magnetic order, and no other was tried at the face.", "Layers, chains or molecules can stay where the learned potential left them, with forces under the limit, so the outer atoms' moves are unsure.", "The moments are sizes, for each element's outermost atoms, however deep those lie. Each is within a sphere whose radius is about 0.4 of its atom's shortest bond, so a change in that bond at the face changes the value by that alone.", "The cut breaks only long contacts, 3.9 Au–F (2.63 Å) per nm², for the two new faces together.", "The slab's atoms weren't shaken in DFT, so any distortion that orders the orbitals at the face may have been missed. In our tests with a U on six faces whose ions have a choice of orbitals, shaking lowered two surface energies, by 12 and 23%.", "The slab is bare and stoichiometric. A learned potential (PET-OMat) chose its cut and starting positions, from which r²SCAN+rVV10 relaxed it, with its middle held. A reconstruction may have been missed.", "The remaining notes are on the crystal's structure and ground state.", "Without a U, the gap in r²SCAN+rVV10 of a compound with moments on an open d shell can be several times too narrow.", "With spin–orbit coupling a gap in r²SCAN+rVV10 is usually too narrow, so it needn't be nearer the real one than the gap without.", "r²SCAN+rVV10 can choose the wrong magnetic order, or give one to a crystal that really has none."], "caution": "The crystal's structure or ground state is in some doubt; see the notes after the results.", "values": {"surface_energy_J_per_m2": 0.17, "ionisation_energy_eV": 9.24, "electron_affinity_eV": 7.62, "ionisation_energy_hse06_eV": 10.25, "electron_affinity_hse06_eV": 7.03, "gap_at_face_eV": 1.61, "tensile_surface_stress_averaged_over_directions_N_per_m": 0.1, "outer_atoms_move_out_from_slab_middle_A": {"F": 0.03}, "moment_within_spheres_of_topmost_atoms_μB": {"Au": 0.61}, "their_moment_within_spheres_in_the_crystal_μB": {"Au": 0.62}}, "structure": {"cell": {"a": 5.035, "b": 5.234, "c": 8.485, "alpha": 78.66, "beta": 90.27, "gamma": 72.53}, "sites": [["Au", "1a", 0, 0, 0], ["Sb", "2i", 0.2452, 0.5387, 0.7251], ["F", "2i", 0.1247, 0.2431, 0.2741], ["F", "2i", 0.1559, 0.2852, 0.6258], ["F", "2i", 0.1864, 0.3148, 0.9331], ["F", "2i", 0.3222, 0.7634, 0.8718], ["F", "2i", 0.3296, 0.7577, 0.5455], ["F", "2i", 0.379, 0.6736, 0.225]], "relaxed_in": "r²SCAN+rVV10", "starting_structure": "a guess, made by putting other elements into another crystal's structure, and relaxing or resizing it with learned potentials", "slab": {"atoms": 150, "thickness_A": 20.2, "surface_cell": {"a": 9.89, "b": 10.47, "gamma": 90.9}}}, "ground_state": {"method": "r²SCAN+rVV10", "program": "dft", "energy_above_hull_meV_per_atom": 0, "magnetic_order": "antiferromagnetic"}, "notes_on_the_results": {"notes": ["The values leave out spin–orbit coupling, which takes the crystal's gap from 1.61 to 1.46 eV, and can move both band edges.", "The remaining notes are on the crystal's structure and ground state.", "The ground state's band edges weren't searched for again with spin–orbit coupling, so its gap with that may be too wide."]}, "run_times": {"this_property": ["The learned potential PET-OMat, first guess at the structure, which DFT may not use (30 atoms): 11 s on 4 vCPUs (Intel Xeon).", "The learned potential PET-OMat, screening and relaxations of candidate slabs, 4 runs: from 2.3 min (at most 96 atoms, 1 face) to 8.2 min (at most 96 atoms, 11 faces) on 16 vCPUs, summing to 20 min.", "r²SCAN+rVV10 relaxation in a fixed cell, 6 runs (spin-polarised, cell with vacuum): from 27 s (60 atoms, 6 k-points, 5 steps) to 3.9 min (150 atoms, 4 k-points, 4 steps) on 16 vCPUs, summing to 14 min.", "r²SCAN+rVV10 single point, 12 runs (spin-polarised): from 25 s (30 atoms, 36 k-points) to 3.5 min (150 atoms, 6 k-points, cell with vacuum) on 16 vCPUs, summing to 17 min.", "r²SCAN+rVV10 single point with band energies, 4 runs (spin-polarised): from 17 s (30 atoms, 24 k-points, bands at 1 k-point) to 10 min (150 atoms, 6 k-points, bands at 14 k-points, cell with vacuum) on 16 vCPUs, summing to 18 min.", "HSE06 single point with band energies (30 atoms, 24 k-points, bands at 4 k-points, spin-polarised): 47 s on 16 vCPUs (AMD EPYC).", "HSE06 single point, 3 runs (4 k-points, spin-polarised, cell with vacuum): from 3.2 min (60 atoms) to 18 min (90 atoms) on 16 vCPUs (Intel Xeon), summing to 29 min.", "Together these used 26 vCPU-hours.", "These runs were for 3 cuts of its faces together."]}}